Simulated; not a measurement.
{"formula": "Ba2H2O", "space_group": "Ibam", "property": "refractive index and optical absorption", "method": {"name": "r²SCAN+rVV10 by independent particles, moved to HSE06's gap, without excitons, local fields, phonons or spin–orbit coupling", "program": "dft", "known_error": "In our tests on 54 crystals with direct gaps over 1.2 eV, it missed the refractive index measured below the gap by 3% on average, while Abbe numbers were about a quarter too high, and absorption near the edge was often only half the measured."}, "notes": ["The onsets share the error of HSE06's gap. In our tests on 150 semiconductors to which it gave 1 to 4 eV, HSE06 missed the measured gap by 0.3 eV on average, and was up to about 1 eV too narrow in ionic ones.", "Coordinates of k are in the reciprocal axes of the conventional cell.", "The remaining notes are on the crystal's structure and ground state.", "The gap in r²SCAN+rVV10 is typically 20 to 30% too narrow, by our tests."], "structure": {"cell": {"a": 6.868, "b": 10.405, "c": 6.62}, "sites": [["Ba", "8j", 0.1859, 0.1343, 0], ["O", "4a", 0, 0, 0.25], ["H", "8g", 0, 0.3119, 0.25]], "relaxed_in": "r²SCAN+rVV10", "starting_structure": "a calculated one from the Alexandria database"}, "values": {"refractive_index_at_long_wavelengths": 1.82, "electronic_permittivity": 3.32, "refractive_index_at_589_nm": 1.88, "refractive_index_at_589_nm_by_polarisation": {"along a": 1.84, "along b": 1.88, "along c": 1.91}, "birefringence_at_long_wavelengths": 0.055, "birefringence_at_589_nm": 0.068, "abbe_number": 20, "onset_of_direct_absorption_at_1_per_μm_eV": 3.7, "onset_above_band_gap_eV": 0.2, "onset_of_direct_absorption_at_10_per_μm_eV": 4.33, "direct_absorption_at_589_nm_per_μm": 0, "efficiency_of_an_ideal_solar_cell_0.5_μm_thick_by_direct_absorption_percent": 0.5}, "ground_state": {"method": "r²SCAN+rVV10", "program": "dft", "energy_above_hull_meV_per_atom": 81, "magnetic_order": "none"}, "notes_on_the_results": {"notes": ["Every transition is moved up by 0.80 eV, which makes the least direct gap 3.60 eV, as in HSE06. The band gap in HSE06 is 3.50 eV, and without phonons nothing is absorbed between the two.", "The transition across r²SCAN+rVV10's least direct gap, at the zone-boundary point k = (0, 1, 0), is forbidden or nearly so: its Kane energy 2|p|²/m is under 0.01 eV. The first transition at that point whose mean Kane energy is 1 eV or more lies 0.07 eV higher.", "Some polarisation reaches 1 per μm at 3.67 eV, and at 3.99 eV all of them do, a spread of 0.32 eV. By axis, it is first reached at 3.99 eV along a, 3.67 eV along b and 3.92 eV along c.", "Up to 11 eV, the mean ε₂, smoothed by 0.1 eV, has peaks of 4.0 at 6.0 eV and 4.6 at 7.4 eV."]}, "run_times": {"this_property": ["HSE06 single point with band energies (10 atoms, 48 k-points, bands at 5 k-points): 21 s on 16 vCPUs (Intel Xeon).", "r²SCAN+rVV10 single point with independent-particle optics (10 atoms, 72 k-points, 36-point k-mesh for the optics, 93 bands, k·p interpolation between the k-points): 50 s on 4 vCPUs (Intel Xeon).", "r²SCAN+rVV10 single point with independent-particle optics (10 atoms, 72 k-points, 1 k-point for the optics, 40 empty bands): 14 s on 4 vCPUs (Intel Xeon).", "Together these used 9.9 vCPU-minutes."]}}